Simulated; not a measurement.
{"formula": "Rb2USe2S2", "space_group": "Immm", "property": "band gap", "method": {"name": "HSE06, without phonons or spin–orbit coupling, but for the values that name the coupling", "program": "dft", "known_error": "In our three tests on gaps that end in an empty f level, HSE06 without spin–orbit coupling lay 0 to 1.1 eV above the measured optical gap."}, "notes": ["The change that spin–orbit coupling makes to the gap is from HSE06 made self-consistent with it.", "Coordinates of k are in the reciprocal axes of the conventional cell.", "The remaining notes are on the crystal's structure and ground state.", "The ground state's two gaps alone don't show whether spin–orbit coupling has inverted the bands."], "values": {"band_gap_eV": 1.17, "gap_type": "indirect", "valence_top_at": "zone-boundary point k = (0, 0, 1)", "conduction_bottom_at": "zone-boundary point k = (0.5, 0.5, 0)", "least_direct_gap_eV": 1.29, "least_direct_gap_at": "zone-boundary point k = (0.5, 0.5, 0)", "band_gap_with_spin_orbit_eV": 0.94, "least_direct_gap_with_spin_orbit_eV": 1.05}, "structure": {"cell": {"a": 4.213, "b": 7.128, "c": 14.601}, "sites": [["Rb", "4i", 0, 0, 0.3385], ["U", "2b", 0, 0.5, 0.5], ["Se", "4g", 0, 0.2515, 0], ["S", "4j", 0.5, 0, 0.1658]], "relaxed_in": "r²SCAN+rVV10", "starting_structure": "a calculated one from the Alexandria database"}, "ground_state": {"method": "r²SCAN+rVV10", "program": "dft", "energy_above_hull_meV_per_atom": 99, "band_gap_eV": 0.52, "band_gap_with_spin_orbit_eV": 0.29, "magnetic_order": "none"}, "run_times": {"this_property": ["HSE06 single point with band energies, 2 runs (7 atoms, bands at 2 k-points): 62 s (48 k-points) and 1.7 min (80 k-points) on 16 vCPUs (Intel Xeon).", "HSE06+SOC single point with band energies (7 atoms, 48 k-points, bands at 2 k-points): 5.8 min on 16 vCPUs (Intel Xeon).", "Together these used 2.3 vCPU-hours."]}}